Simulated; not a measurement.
{"formula": "CeFeSiN", "space_group": "P4/nmm", "property": "optical response and colour of a metal", "method": {"name": "r²SCAN", "program": "dft", "known_error": "In our tests on 21 metals, its reflectance near 633 nm missed the measured one by 4 percentage points in the median, but by 19 to 28 in copper, TiN and AuAl₂, and in an earlier test by 38 in VN."}, "notes": ["The spectrum is that of independent particles, without local fields or spin–orbit coupling. The free electrons' damping isn't calculated, but taken as 0.1 eV. The transitions between bands are smeared by 0.1 eV, and their lifetimes, which would smooth peaks and dips, are left out.", "A reflectance is a flat surface's at normal incidence, and the colour is that of its mirror reflection in daylight. They and ε are means over polarisations. The film is free-standing and has that mean ε, and the sunlight is AM1.5G. The sphere is far smaller than the wavelength, and a value for a range is a mean over photon energy.", "These are the figures of the magnetic order that is given, and can change much with that order. The plasma energy and colour can be far off if the moments are false. Correlation, which makes the electrons of a narrow f band heavier, is left out, so the real plasma energies are probably lower. r²SCAN misplaces the f levels of Ce, so the transitions from or to them are unreliable.", "The lowest plasmon is taken as the first energy at which ε₁ rises through zero with an ε₂ under 2, or under 5 if that zero is sharp. The strongest peak of energy loss can lie far higher. Over 8 eV ε₁ often grazes zero, so the plasmon can be many eV wide, and another zero could have counted. Its energy hasn't been tested against measurement.", "The remaining notes are on the crystal's structure and ground state.", "r²SCAN leaves the 4f electron of trivalent Ce at the Fermi level, which can make an insulator a metal. A partly filled 4f shell has several states in r²SCAN, and a calculation can end in one that is up to 0.1 eV per atom above the lowest.", "r²SCAN can give a metal moments that are too large, or that the real one lacks, and can choose the wrong order."], "values": {"unscreened_plasma_energy_of_free_electrons_eV": 2.23, "least_unscreened_plasma_energy_over_polarisations_eV": 1.63, "polarisation_of_plasmon_and_onset": "across c", "lowest_plasmon_eV": 15.16, "interband_onset_eV": null, "reflectance_percent": {"450 nm": 39, "550 nm": 41, "633 nm": 46, "650 nm": 46}, "permittivity_at_633_nm": {"ε1": 5.4, "ε2": 16}, "interband_ε2": {"0.5 eV": 29, "0.75 eV": 19, "1 eV": 15, "1.25 eV": 14, "1.5 eV": 15, "2 eV": 16, "3 eV": 9.0, "5 eV": 6.9}, "colour_CIELAB": {"L*": 71, "a*": 3, "b*": 4, "C*": 5}, "sunlight_absorbed_by_an_opaque_piece_percent": 56, "daylight_through_a_10_nm_film_percent": 34, "width_of_hyperbolic_range_eV": 0.0, "absorption_of_a_small_sphere_in_water_um2_per_um3": {"400 to 700 nm": 17, "700 to 1350 nm": 6.1}, "mean_interband_ε2_from_800_to_2500_nm": 17}, "structure": {"origin_choice": 2, "cell": {"a": 3.734, "c": 8.538}, "sites": [["Ce", "2c", 0.25, 0.25, 0.3461], ["Fe", "2a", 0.75, 0.25, 0], ["Si", "2c", 0.25, 0.25, 0.8362], ["N", "2c", 0.25, 0.25, 0.6281]], "relaxed_in": "r²SCAN", "starting_structure": "a calculated one from the Alexandria database"}, "ground_state": {"method": "r²SCAN", "program": "dft", "energy_above_hull_meV_per_atom": 0, "magnetic_order": "ferromagnetic"}, "notes_on_the_results": {"notes": ["The free electrons' plasma energy is 2.23 eV (2.5 across c and 1.6 along c). The plasmon is given for light polarised across c, where the crystal conducts best. That polarisation's ε₁ first rises through zero at 0.86 eV, but with an ε₂ of 19 that is too damped to count as a plasmon. The lowest zero that is sharp, or has little loss, is the plasmon at 15.16 eV.", "Up to 8 eV, the mean ε₂ of the transitions between bands has a local peak of 8.3 at 5.9 eV. For light polarised across c, the ε₂ of the transitions between bands is already over 1 at 0.3 eV, the lowest energy that is looked at, so no onset is given. A clear window, in which it stays under 1 just above the plasmon, is looked for only where the plasmon lies under 5 eV.", "At 633 nm, depending on the polarisation, it reflects 44% across c and 50% along c, a contrast of 6 points.", "The absorption of a small sphere of it in water has no strong, clear peak between 0.5 and 5 eV, but rises to 38 μm² per μm³ by 5 eV. The sphere's plasmon needs ε₁ near −3.5 and a small ε₂.", "From 0.46 eV to 0.86 eV, ε₁ is negative for one polarisation and positive for another, and that is the widest of several such stretches. But to count as hyperbolic it has to be larger in size than ε₂ in both, and no such range is 0.05 eV wide. Within that stretch it comes nearest at 0.59 eV, where ε is −12 + 28i across c and 8.2 + 19i along c."]}, "run_times": {"this_property": ["r²SCAN single point with independent-particle optics (8 atoms, 784 k-points, 71 empty bands, k·p interpolation between the k-points, spin-polarised): 35 min on 4 vCPUs (AMD EPYC)."]}}